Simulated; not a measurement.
{"formula": "AgAuSnSe4", "space_group": "Imma", "property": "plasma frequency and Fermi velocity", "method": {"name": "r²SCAN+rVV10", "program": "The DFT code and BoltzTraP2 26.3.1", "known_error": "In our tests on 28 metals, its plasma frequencies missed the measured ones by 13% in the median and were mostly too high, most of all in the magnets Fe and FeSn, at 1.7 and 2.6 times the measured."}, "notes": ["BoltzTraP2 interpolated the bands from 677 irreducible k-points. The sums over the Fermi surface are at 300 K, without spin–orbit coupling. The plasma frequency is Drude's, unscreened. All electrons are taken to have one mean free path λ, which isn't calculated. Correlations that make electrons heavier are left out."], "structure": {"cell": {"a": 8.148, "b": 8.134, "c": 10.379}, "sites": [["Ag", "4e", 0, 0.25, 0.6116], ["Au", "4a", 0, 0, 0], ["Sn", "4c", 0.25, 0.25, 0.25], ["Se", "8h", 0, 0.019, 0.2462], ["Se", "8i", 0.22, 0.25, -0.0027]], "relaxed_in": "r²SCAN+rVV10", "starting_structure": "a calculated one from the Alexandria database"}, "values": {"plasma_frequency_eV": 2.32, "rms_fermi_velocity_1e5_m_per_s": 4.46, "resistivity_times_mean_free_path_1e-16_ohm_m2": 42.1, "lowest_plasma_frequency_eV": 2.0, "highest_plasma_frequency_eV": 2.71, "resistivity_times_mean_free_path_along_best_axis_1e-16_ohm_m2": 31.1, "resistivity_times_mean_free_path_along_worst_axis_1e-16_ohm_m2": 52.8}, "ground_state": {"method": "r²SCAN+rVV10", "program": "dft", "energy_above_hull_meV_per_atom": 88, "magnetic_order": "none"}, "notes_on_the_results": {"notes": ["The plasma frequency is 2.71 eV along b, 2.20 along c and 2.00 along a, with a root mean square of 2.32. On their own k-mesh, these sums have 0.25 states per eV and atom at the Fermi level.", "The resistivity times λ is 31.1 × 10⁻¹⁶ Ω m² along b, 49.6 along c and 52.8 along a, with a harmonic mean of 42.1."]}, "run_times": {"this_property": ["r²SCAN+rVV10 single point with band energies, 7 runs (14 atoms, 5×5×5 k-mesh): from 10 s (bands at 102 k-points) to 54 s (bands at 677 k-points) on 16 vCPUs, summing to 3.1 min.", "BoltzTraP2, band interpolation and Boltzmann transport, 4 runs (14 atoms): from 2 s (5 bands, 38 irreducible k-points) to 5 s (5 bands, 677 irreducible k-points) on 4 vCPUs (AMD EPYC), summing to 12 s.", "Together these used 50 vCPU-minutes."]}}